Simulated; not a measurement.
{"formula": "HfAl4C4", "space_group": "P-3m1", "property": "phonon-limited electrical resistivity", "method": {"name": "Harmonic phonons and their coupling to the electrons by linear response in PBEsol, with spin–orbit coupling, and then the Boltzmann equation, whose result our own script scales to the converged plasma energy", "program": "dft", "known_error": "In our tests on 16 heavy metals it gave 0.6 to 1.3 times the measured resistivities, and typically 0.85 times."}, "notes": ["The mesh of phonons stands for a supercell 13 Å wide. The electrons' smearing of 0.4 eV, with which the phonons were calculated, can hide a weak charge-density wave. For the sums over the Fermi surface, the phonons and their coupling were interpolated onto a much denser mesh.", "The resistivity that is given without an axis is the inverse of the conductivity's mean over directions, the mean free path is a mean too, and the plasma energy a root mean square.", "In our tests on 19 superconductors, which were without spin–orbit coupling, λ in PBEsol missed the value inferred from experiment by a factor of 1.4 on average.", "It's in PBEsol since we don't run r²SCAN's linear response with spin–orbit coupling."], "caution": "Some of these results are doubtful; see the notes after them.", "structure": {"cell": {"a": 3.326, "c": 21.924}, "sites": [["Hf", "2d", "1/3", "2/3", 0.0608], ["Al", "2c", 0, 0, 0.165], ["Al", "2c", 0, 0, 0.3514], ["Al", "2d", "1/3", "2/3", 0.5454], ["Al", "2d", "1/3", "2/3", 0.7322], ["C", "1a", 0, 0, 0], ["C", "1b", 0, 0, 0.5], ["C", "2c", 0, 0, 0.2531], ["C", "2d", "1/3", "2/3", 0.6328], ["C", "2d", "1/3", "2/3", 0.8768]], "relaxed_in": "r²SCAN", "starting_structure": "a calculated one from the Materials Cloud three-dimensional crystals database, as copied in the data set Massive Atomic Diversity"}, "values": {"resistivity_300K_microohm_cm": 58, "resistivity_by_axis_300K_microohm_cm": {"a": 39, "c": 1800}, "resistivity_rise_300K_percent_per_K": 0.49, "resistivity_77K_microohm_cm": 4.9, "resistivity_of_8nm_wire_along_best_of_three_axes_300K_microohm_cm": 66, "current_weighted_mean_free_path_300K_nm": 9.0, "drude_lifetime_300K_fs": 20, "electronic_thermal_conductivity_by_wiedemann_franz_300K_W_per_m_K": 13, "plasma_energy_eV": 2.1, "plasma_energy_by_axis_eV": {"a": 2.5, "c": 0.33}, "root_mean_square_fermi_speed_1e6_m_per_s": 0.35, "states_of_both_spins_at_fermi_level_per_eV_per_atom": 0.15, "electron_phonon_coupling_lambda": 0.22, "transport_electron_phonon_coupling": 0.29, "phonon_energy_below_which_half_of_the_transport_coupling_lies_meV": 46, "phonon_energy_below_which_half_of_the_resistivity_at_77K_lies_meV": 15}, "ground_state": {"method": "r²SCAN", "program": "dft", "energy_above_hull_meV_per_atom": 12, "magnetic_order": "none"}, "notes_on_the_results": {"notes": ["A separate calculation in r²SCAN, without spin–orbit coupling, gave 110 μΩ cm at 300 K, so either value may be well off.", "The ground state is a semimetal, whose bands overlap by under 0.5 eV, so the values depend strongly on where the functional puts the bands' edges. Two such crystals that we compared with measurements got only about a third of their measured resistivities.", "The values aren't for the structure given, but for the one to which it relaxes again in PBEsol without spin–orbit coupling, where its volume is 0.5% smaller.", "The density of states is averaged over much less than 0.1 eV, and a mean over that range differs from it.", "In μΩ cm, the resistivity is 1207 times the transport coupling, λ_tr, over the square of the plasma energy in eV, times 0.76 for how fully 300 K excites the phonons, and times 0.92 for the rest: the current favours the states that scatter least, and the bands change within kT of the Fermi level. The rise with temperature and the value at 77 K are by Ziman's formula, which at 77 K lay 10 to 80% above the full Boltzmann equation in our tests.", "The wire is a square one along a, the best of three directions at right angles, whose walls scatter every electron diffusely. Wires in other directions may differ: in our two tests on cubic metals, they gave up to 7% more in NiAl, and about twice as much in ReO₃.", "The mean free path isn't scaled to the converged plasma energy, and its convergence with the mesh for the Fermi surface wasn't checked. With an eighth of the points on the mesh for the Fermi surface, the resistivity comes out within 1%, and the wire's differs by 1%. The density of states on the mesh for the Fermi surface is 9% above the converged one, so λ is probably about as much too high. The figure that is given for the states at the Fermi level is the converged one, and not the mesh's. The phonons' own mesh wasn't refined. At q = (0, 0, 0.5) and q = (0.5, 0, 0.5) in the reciprocal axes of the cell that is given, where a distortion would double the primitive cell, the phonons are merely interpolated, so an instability there could be missed."]}, "run_times": {"this_property": ["PBEsol single point, 2 runs (18 atoms): 8 s (98 k-points) and 22 s (450 k-points) on 4 vCPUs (Intel Xeon).", "PBEsol relaxation (18 atoms, 225 k-points, 6 steps): 11 s on 16 vCPUs (Intel Xeon).", "PBEsol+SOC DFPT electron–phonon coupling with its ground state, Boltzmann resistivity and Eliashberg equations (18 atoms, 432 k-points, 16-point q-mesh, 3,456-point fine k- and q-mesh): 2.8 h on 60 vCPUs (AMD EPYC).", "Together these used 167 vCPU-hours."]}}